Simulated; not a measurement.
{"formula": "Ca2BiIrO6", "space_group": "R-3", "property": "band gap", "method": {"name": "HSE06, without phonons or spin–orbit coupling", "program": "dft", "known_error": "In our one test on a magnet of a 4d or 5d metal HSE06's gap was about 2 eV wider than the measured one, and in 44 magnetic insulators of 3d metals it missed by 0.7 eV on average."}, "notes": ["Whether the gap is direct is judged in the zone of the magnetic cell, which is twice as large as the crystal's primitive cell and folds its bands.", "Spin–orbit coupling, which is left out, may narrow or close this gap.", "In our tests on 266 insulators with bismuth, it took 0.45 eV off the gap in the median, and up to 1.7.", "HSE06 with spin–orbit coupling isn't set up here for magnets.", "An atomic sphere holds only a third to three quarters of a 4d or 5d ion's spin.", "The remaining notes are on the crystal's structure and ground state.", "The magnetic orders were compared without spin–orbit coupling, which is strong on Ir, and can change which is lowest.", "r²SCAN can choose the wrong magnetic order, or give one to a crystal that really has none."], "caution": "Some of these results are doubtful; see the notes after them.", "values": {"band_gap_eV": 1.19, "gap_type": "indirect", "least_direct_gap_eV": 1.33, "band_gap_with_spin_orbit_eV": null, "sizes_of_the_largest_moments_within_atomic_spheres_μB": {"Ir": 0.91}}, "structure": {"cell": {"a": 5.881, "c": 13.542}, "sites": [["Ca", "6c", 0, 0, 0.2749], ["Bi", "3a", 0, 0, 0], ["Ir", "3b", 0, 0, 0.5], ["O", "18f", 0.0329, 0.2898, 0.584]], "relaxed_in": "r²SCAN", "starting_structure": "a calculated one, made by putting other elements into a structure from the Materials Project or the Crystallography Open Database and relaxing it with the learned potential PET-OMat"}, "ground_state": {"method": "r²SCAN", "program": "dft", "energy_above_hull_meV_per_atom": 100, "band_gap_eV": 0.05, "band_gap_with_spin_orbit_eV": 0.0, "magnetic_order": "antiferromagnetic"}, "notes_on_the_results": {"notes": ["HSE06 can hold up moments and open a false gap in a compound of a 4d or 5d metal that is really a metal, as many ruthenates and molybdates are.", "The remaining notes are on the crystal's structure and ground state.", "The Ir ions lie on a symmetry axis and, by a rough count from the net moment, may have their d level partly filled. Uniform strains that split it led to no clearly lower state, but no run started from a Jahn–Teller distortion that alternates from ion to ion. So r²SCAN could have missed a gap that needs such a distortion, or an order of the orbitals or charges.", "Spin–orbit coupling takes the ground state's largest spin moment from 0.77 to 0.53 μB."]}, "run_times": {"this_property": ["HSE06 single point with band energies (20 atoms, 32 k-points, bands at 3 k-points, spin-polarised): 62 s on 16 vCPUs (AMD EPYC).", "HSE06 single point with band energies (20 atoms, 32 k-points, bands at 3 k-points, spin-polarised): 62 s on 16 vCPUs (AMD EPYC).", "Together these used 33 vCPU-minutes."]}}